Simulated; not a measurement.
{"formula": "RhCu6Au", "space_group": "P4/mmm", "property": "electric field gradients and quadrupole couplings", "method": {"name": "r²SCAN", "program": "dft", "known_error": "These runs use's own PAW data, which differ from the ground state's."}, "notes": ["The gradients are for atoms at rest. Vzz is the tensor's principal value of largest size. A coupling is the size of eQVzz/h, for the isotope's tabulated quadrupole moment Q (Stone, IAEA, INDC(NDS)-0833, 2021). A site's number counts its element's sites in the structure's order.", "Spin–orbit coupling is left out, which can move the gradients at and beside Au. In our tests it moved some heavy elements' by next to nothing, and Bi's in Bi₂Se₃ by over half."], "caution": "Some of these results are doubtful; see the notes after them.", "values": {"sites": {"Rh": {"Vzz_1e21_V_per_m2": -2.08, "asymmetry": 0.0}, "Cu1": {"Vzz_1e21_V_per_m2": 2.0, "asymmetry": 0.0, "isotope": "63Cu", "quadrupole_coupling_size_MHz": 10.6, "highest_NQR_line_MHz": 5.31}, "Cu2": {"Vzz_1e21_V_per_m2": 1.73, "asymmetry": 0.0, "isotope": "63Cu", "quadrupole_coupling_size_MHz": 9.22, "highest_NQR_line_MHz": 4.61}, "Cu3": {"Vzz_1e21_V_per_m2": 2.31, "asymmetry": 0.02, "isotope": "63Cu", "quadrupole_coupling_size_MHz": 12.3, "highest_NQR_line_MHz": 6.15}, "Au": {"Vzz_1e21_V_per_m2": -0.87, "asymmetry": 0.0, "Vzz_axis": "along c", "isotope": "197Au", "quadrupole_coupling_size_MHz": 11.5, "highest_NQR_line_MHz": 5.73}}}, "structure": {"cell": {"a": 3.685, "c": 7.406}, "sites": [["Rh", "1a", 0, 0, 0], ["Cu", "1c", 0.5, 0.5, 0], ["Cu", "1d", 0.5, 0.5, 0.5], ["Cu", "4i", 0, 0.5, 0.2433], ["Au", "1b", 0, 0, 0.5]], "relaxed_in": "r²SCAN", "starting_structure": "a calculated one from the Alexandria database"}, "ground_state": {"method": "r²SCAN", "program": "dft", "energy_above_hull_meV_per_atom": 7, "magnetic_order": "none"}, "notes_on_the_results": {"notes": ["At Au, a coarser mesh of k-points changes the gradient by 19%.", "By Löwdin's projections in the DFT code, Au's d orbitals hold 9.73 electrons, and dxy + dx²−y² − (dxz + dyz)/2 − dz² is 0.00, with z along the axis of Vzz. These counts move charge from anions to cations, so they compare only between sites with like neighbours, and to about 0.03 electron. A positive imbalance makes Vzz more positive, but uneven p orbitals, which aren't counted, often outweigh it.", "The gradient at Au is less sure than the known error says. Those of linear gold(I) were 11 to 38% too small, and those of square-planar gold(III) up to 1.9 mm/s off, most of all where the measured one is near zero.", "At Rh, Cu1, Cu2 and Cu3, a coarser mesh of k-points may change the gradient by up to a quarter, or by 0.04 × 10²¹ V/m² where it is small."]}, "run_times": {"this_property": ["r²SCAN single point with electric field gradients (8 atoms, 3,872 k-points): 82 s on 4 vCPUs (Intel Xeon).", "r²SCAN single point with electric field gradients on a coarser k-mesh as a check (8 atoms, 1,728 k-points): 18 s on 4 vCPUs (Intel Xeon).", "r²SCAN single point (8 atoms, 968 k-points): 32 s on 4 vCPUs (AMD EPYC).", "Together these used 8.8 vCPU-minutes."]}}